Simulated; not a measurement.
{"fragment": "SiH4", "formula": "SiH4", "covered_by": "O*, 13 in the cell, or 13.4 a nm²", "face": "CsCl-type RuSi(110)", "about": "Part of a network of reactions for the thermal atomic layer deposition of RuSi on itself. The slab was cut from the crystal at rev-vdW-DF2's lattice (a = 2.931 Å), and is 6.3 Å thick, with its lowest 50% of atoms held and Ru and Si outermost. In rev-vdW-DF2 it had the lowest surface energy of 8 endings of 5 low-index faces that aren't polar, each in its smallest cell, at chemical potentials midway between those of the film's equilibria with its two neighbouring solids. In rev-vdW-DF2's tests of this slab with Cl, CO and an adatom, a finer k-mesh than the energies' moved an energy of adsorption by up to 0.03 eV (1.5%), a wider cell (where the site was the same) by 0.02 eV (1.1%), and more held layers by 0.04 eV (2.2%), where the percentages are of those energies' mean size. The film is taken to be this form of the crystal, though it may grow in another, or be amorphous.", "method": "Plane-wave PAW DFT in our DFT code. rev-vdW-DF2 made the structures and vibrations, from starts that learned potentials proposed, and r²SCAN+rVV10, optB88-vdW and RPBE are single points on those structures. optB88-vdW is close kin to rev-vdW-DF2, so their agreement shows little. RPBE has no dispersion, so it binds large fragments too weakly, to the slab and to each other. A star marks what is adsorbed. Energies are electronic, with no zero-point energy unless they say so. PET-MAD ran with D3 dispersion. The slab is Ru32Si32, with its lowest 32 atoms held, in a cell of 0.97 nm² by 25 Å, with a dipole correction. Its k-mesh is 2×2 shifted for structures and 3×3 for energies, which are extrapolated from a Gaussian smearing of 0.2 eV. Each energy had a search for lower electronic states. rev-vdW-DF2's also tested for a magnet, and the other methods have spin only where it found one. In a bond or a structure the slab's atoms are marked (s) and the layer's (l), and z is from the slab's highest atom under the layer alone. Atoms count as bonded within 1.22 times the sum of their covalent radii plus 0.1 Å, and hollows of different stacking aren't told apart. Wavenumbers are with the slab held still, so by the reduced mass the stretch of a bond to one of its atoms is too low, by up to about half where that atom is much the lighter. The layer is held still too, so the stretch of a heavy atom's bond to one of its light atoms can be several times too low. The layer's copies are spectators, and whatever the equation names is added to them. Every structure has that same count, which stay whole on the slab but are arranged anew, and its energy is taken against the layer alone, as its own search arranged it, which needn't be the lowest way. What is added can squeeze the spectators into the rest of a small cell, which can cost more than on a wide face at this coverage. Only a metal atom that is added, bare or in a complex, may bond to spectators, and not if one of its ligands is their like. Any other bond to one counts as another species, and so as another step. Whether such a layer would form, or last at a process's temperature, isn't tested here.", "the_layer_alone_in_rev-vdW-DF2": {"copies_by_their_bonds": {"O to 2 Ru and 1 Si": 5, "O to 2 Si": 5, "O to 1 Ru and 2 Si": 2, "O to 1 Ru and 1 Si": 1}, "copies_under_a_slab_atom": 1, "it_rebuilds_the_face": "It moves atoms of the slab by up to about 1.5 Å."}, "known_errors": ["Against 9 binding energies of H, O and small molecules on Ru, Rh and Ir, derived from measurements, the mean absolute error was 0.33 eV (29% of the mean size) in rev-vdW-DF2, 0.49 (43%) in r²SCAN+rVV10, 0.33 (29%) in optB88-vdW and 0.29 (25%) in RPBE. In rev-vdW-DF2, all of them were too strong. RPBE's error is mostly that of NH₃ and two alkanes, which it binds too weakly or not at all. In rev-vdW-DF2, 7 differences between them of over 0.2 eV (0.61 on average) were 25% off, and 100% had the right sign. So rev-vdW-DF2 missed our pass mark (0.2 eV and 25%, with differences under 50% off and 85% right in sign). Trends between faces are barely tested. No measured case had a halogen, a precursor or a large ligand, or was on Mo or a compound.", "That check is of clean faces. Among spectators only two values were checked, water's binding among O on Ru and CO's barrier to burning among O on Rh (with 0.44 of a layer, against the measured 0.5), and the mean absolute error was 0.18 eV (20% of the mean size) in rev-vdW-DF2, 0.33 (37%) in r²SCAN+rVV10, 0.18 (21%) in optB88-vdW and 0.27 (30%) in RPBE. These are too few for a pass.", "A lower arrangement may exist. A fragment that is no step's reactant has seldom had such a start.", "Of 161 random states and tops on covered faces, a search twice as long from another seed found one lower by over 0.1 eV for 29 (18%), by 1.12 eV at most, and only a higher one for 25. It found one for 1 of the 2 that had none.", "In 14 random cases with no spin in the narrower cells, VASP's r²SCAN+rVV10 gave the saddles' heights over their two ends within 0.008 eV of this program's on average (1.0% of their mean size), and 0.04 eV at worst."], "search": "The learned potential PET-MAD relaxed 112 starts, and then 96 changes to the lowest. The starts brought the free molecule down onto the layer or into a hole in it, or took its poses from the clean face, so a lower form may lie behind a barrier. Some were set aside, as it broke up (27 starts); it bonded to a spectator (4 starts); one of the slab's atoms left its site (3 starts); two spectators came within bonding distance (2 starts); a spectator rose out of contact with the slab (1 start). Another learned potential relaxed the lowest again. DFT relaxed 4 of the proposed structures.", "reaction": "SiH4(g) → SiH4*", "its_energy_eV": {"covered": {"rev-vdW-DF2": -0.24, "r²SCAN+rVV10": -0.29, "optB88-vdW": -0.31, "RPBE": 0.15, "range": "0.46 eV, 186% of their mean size (0.07 eV without RPBE)", "signs": "differ, but only by RPBE's"}, "clean": {"rev-vdW-DF2": -1.57, "r²SCAN+rVV10": -1.78, "optB88-vdW": -1.37, "RPBE": -0.94}}, "rise_from_the_clean_face_eV": {"rev-vdW-DF2": 1.32, "r²SCAN+rVV10": 1.49, "optB88-vdW": 1.06, "RPBE": 1.09, "range": "0.43 eV, 35% of their mean size (0.43 eV without RPBE)", "signs": "agree"}, "in_rev-vdW-DF2": {"bonded": "it lies clear of the slab", "bonded_on_the_clean_face": "Si to 2 Ru; H to 1 Ru (×2)", "bonds_to_the_slab_Å": "none, and the nearest contact is 3.22 Å", "own_bonds_Å": {"Si1–H2": 1.49, "Si1–H3": 1.49, "Si1–H4": 1.49, "Si1–H5": 1.49}, "bader_charge_e": 0.01, "bader_charges_e": {"Si1": 2.63, "H2": -0.65, "H3": -0.66, "H4": -0.65, "H5": -0.65}, "work_function_eV": {"the_layer_alone": 5.37, "with_it": 5.38}, "wavenumbers_cm-1": "36 50 71 182 193 204 881 887 891 947 950 2165 2171 2173 2184", "to_the_nearest_spectators_Å": ["H4–O(l) 3.11", "H2–O(l) 3.12", "Si1–O(l) 3.17"], "structure_Å": "Si1 0.00 0.00 2.99; H2 1.06 0.75 2.26; H3 0.51 -0.37 4.34; H4 -0.34 -1.25 2.25; H5 -1.21 0.85 3.13; O(l) -2.36 -1.71 -0.06; O(l) 0.84 2.82 -0.06; O(l) -0.93 0.67 0.04"}, "notes": ["SiH4* is bound differently on the clean face (Si to 2 Ru; H to 1 Ru (×2)), so the two faces' values are of unlike states."], "doubts": ["Some of these results are doubtful; see the notes after them."], "notes_on_the_results": {"doubts": ["SiH4*, with the layer, moves an atom of the slab by about 2.01 Å, so it doesn't simply lie on the face as that was cut.", "On PET-MAD 34 of 112 starts of SiH4* broke up, so it may split where it reaches the slab, as most of those starts put it in a ready hole in the layer. Its state is only the lowest that stayed whole.", "In rev-vdW-DF2 1 of 2 starts of SiH4* on the clean face didn't stay as they were. The lowest of those became SiH3* + H*, 0.78 eV above the given state, which may be short-lived.", "On PET-MAD 7 of 32 starts of SiH4* on the clean face broke up, so it may split as it lands. Its state is only the lowest that stayed whole."]}, "run_times": ["a search for a fragment's layers with the learned potential PET-MAD (84 atoms): 2,364 s on 16 vCPUs (AMD EPYC).", "anneals by molecular dynamics, and relaxations with a learned potential, and not DFT (77 atoms): 100 s on one shared H100.", "relaxations with a learned potential, and not DFT, 2 runs (77 to 82 atoms): 2 to 3 s each on one shared H100.", "rev-vdW-DF2 relaxation of a slab in our DFT code, 9 runs (77 to 82 atoms): 50 to 905 s each on 16 vCPUs (AMD EPYC, Intel Xeon).", "rev-vdW-DF2 single point on a slab in our DFT code, with a search for lower electronic states, 6 runs (77 to 82 atoms): 38 to 746 s each on 16 vCPUs (AMD EPYC, Intel Xeon).", "a search for a fragment's poses with the learned potential PET-MAD (69 atoms): 266 s on 16 vCPUs (AMD EPYC).", "a search for a fragment's poses among spectators with the learned potential PET-MAD (82 atoms): 659 s on 16 vCPUs (AMD EPYC).", "r²SCAN+rVV10 single point on a slab in our DFT code, with a search for lower electronic states, 3 runs (77 to 82 atoms): 91 to 197 s each on 16 vCPUs (AMD EPYC, Intel Xeon).", "optB88-vdW single point on a slab in our DFT code, with a search for lower electronic states, 3 runs (77 to 82 atoms): 47 to 132 s each on 16 vCPUs (Intel Xeon).", "RPBE single point on a slab in our DFT code, with a search for lower electronic states, 3 runs (77 to 82 atoms): 25 to 74 s each on 16 vCPUs (AMD EPYC, Intel Xeon).", "rev-vdW-DF2 force constants of an adsorbate by finite differences in our DFT code (82 atoms): 476 s on 16 vCPUs (Intel Xeon)."]}